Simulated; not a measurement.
{"film": "amorphous InGaZnO₄ of low density (5.24 g/cm³)", "defect": "an oxygen vacancy", "method": "Plane-wave PAW DFT in VASP 6.6.1, with the potentials In_d, Ga_d_GW, Zn, O and H, at 450 eV, in a periodic amorphous cell of about 72 metal atoms, made self-consistent at the one k-point (¼, ¼, ¼). Each run begins with a rough one in PBEsol, which in a charged cell gives a BRMIX warning, as it starts from neutral atoms. Every run is a single point at a structure that r²SCAN relaxed in our DFT code, in a cell that a learned potential had quenched. A defect's structure is a minimum from a search about one site. It needn't be the lowest there, nor its charge the stable one. The cell has one defect for about 100 O, and a uniform background cancels any charge. Its O are matched to the perfect film's by the least movement, which also names any vacant site, and a distance from the defect is from the nearest of that site and its H. r²SCAN and LAK are meta-GGAs, and HSE06 is a screened hybrid. A shift is a core electron's binding energy, as XPS sees it, less its element's mean in the perfect cell. An initial-state shift has no hole, and is that of the depth of r²SCAN's 1s level, for the metals too. A shift with the hole comes from the cost in total energy of taking an electron from one atom's O 1s, In 3d, Ga 2p or Zn 2p shell and out of the cell, while the valence electrons relax, without spin, and the atoms and the other core electrons are held. That cost less the 1s level's depth is set against its mean over eight O, or two atoms of that metal, drawn at random from the perfect cell, and the difference is added to the initial-state shift. A defect's cell is aligned with the perfect one on the levels of the half of the atoms that lie furthest from the defect. The atoms described are any hydroxyl's O, the nearest metal to any H on metal and, where electrons are trapped, the nearby metal or pair of metals whose spheres gain most s electrons in r²SCAN. Beside an H, those must also match the metals that hold the electrons in our DFT code. If that leaves no O or no metal, the most changed one is added, which is that within 4 Å whose 1s level the defect moves most, up or down. In, Ga and Zn count as bonded to O within 2.65, 2.35 and 2.5 Å, and to H within 2.45, 2.2 and 2.25, and H to O within 1.3.", "film's_making": "The film is modelled by 8 cubic, periodic and stoichiometric cells of 168 atoms, with no surface and no hydrogen of their own. A learned potential cooled each from a melt, at 10 K/ps from 1,900 to 700 K, in a swollen box that it then released, which left it less dense, with wider voids. r²SCAN relaxed the cells to zero pressure, though a cube keeps a shear stress of about 1 GPa, and aged them: it put a vacancy (neutral, and +2) or a proton at each O, or a hydride beside each metal atom, relaxed, undid that and relaxed again, and kept any form that was over 0.04 eV lower with no O–O or metal–metal bond. A wider search can still find lower ones. A sputtered or ALD film isn't made so, and its structure may differ.", "known_errors": "An initial-state shift can have the wrong sign beside a defect: in our first 450 or so defects, r²SCAN's hole added 0.4 to 1.0 eV at a hydroxyl, and took 0.3 to 1.0 eV from a metal with trapped electrons, 0.2 ± 0.1 from a hydride's metal and 0.1 ± 0.2 from an O beside a vacancy. Beside a charged defect that was alone, with no free carriers, the shifts would be roughly 0.2 eV higher for each positive charge and lower for each negative one, which can be 100% of them, and that isn't added. The few drawn atoms leave the zero of the shifts with a hole unsure by about 0.04 eV, or 8% of a shift of 0.5 eV. In five defects' cells, a cutoff of 600 eV or four k-points moved r²SCAN's shifts by at most 0.01 eV, or 2% of their mean size. Between gases, such shifts were within about 5% of those of PySCF with all electrons, though each metal had only two or three gases. No larger cell was tried, and no second code has repeated a film.", "lab_check": "Against hydroxyls' measured O 1s shifts in eight crystalline hydroxides and oxyhydroxides, r²SCAN's were 14% (0.16 eV) off on average, mostly too small, which passes our bar of 25%. LAK's and HSE06's were 12% off. In amorphous InGaZnO₄, ZnGa₂O₄ and ZnAl₂O₄, seven separations of O 1s from a metal's line, less the same in that metal's own oxide, were 92% (0.23 eV) off in r²SCAN, which misses that bar, though the sources themselves scatter by 0.1 to 0.3 eV. The shifts of metal–metal bonds in GaSe and InSe had the right sign and were 33% too small, but are too few for a test. No shift at a vacancy or a hydride was checked.", "series": "XPS shifts: oxygen vacancies in amorphous InGaZnO₄ of low density (5.24 g/cm³)", "cell": {"name": "cell 4, site 93", "atoms_with_no_defect": "In24 Ga24 Zn24 O96", "side_Å": 13.5, "film's_density_g/cm³": 5.24}, "charge": "0", "metals_about_the_vacant_site_in_the_perfect_film": "Ga2Zn", "atoms_within_4_Å_of_the_defect_or_described_below,_by_their_numbers_in_this_cell,_xyz_in_Å": "the vacant site: 0.00 0.00 0.00; Ga 38: 1.54 0.35 0.22; Ga 26: -0.28 -1.58 0.44; Zn 48: -2.01 1.11 -1.14; O 97: 1.97 0.56 -1.60; O 115: -1.31 -1.23 1.95; O 99: 1.39 2.20 0.70; O 124: -2.97 -0.19 -0.32; O 73: -1.40 -2.50 -0.89; O 137: -0.89 1.27 -2.72; O 116: 0.86 -2.94 0.96; Ga 28: 0.90 1.61 -2.68; O 114: 3.14 -0.38 1.00; Zn 53: 2.57 -2.20 0.97; Zn 68: -3.15 -0.51 1.54; In 19: 0.30 2.78 2.49; Ga 39: -3.15 -1.84 -1.21", "atoms": [{"line": "O 1s of atom 124", "is": "the most changed O within 4 Å", "neighbours_(and_how_many_O_each_metal_has)": "Zn at 1.82 Å (3 O), Ga at 1.88 Å (4 O), Zn at 1.90 Å (4 O)", "from_the_defect_Å": 2.99, "in_the_perfect_film": "Ga at 1.87 Å (4 O), Zn at 1.90 Å (4 O), Zn at 1.91 Å (4 O)", "moved_from_there_Å": 0.06, "initial-state_shift_in_r²SCAN_eV": 0.41, "of_which_the_change_from_the_perfect_film_eV": 0.43, "shift_with_the_hole_eV": {"r²SCAN": 0.51, "LAK": 0.5, "HSE06": 0.51}}, {"line": "Ga 2p of atom 38", "is": "a metal with a share of the trapped electrons", "neighbours": "O at 1.88, 1.91 and 1.93 Å; nearest metal Ga at 2.67 Å", "from_the_defect_Å": 1.6, "in_the_perfect_film": "O at 1.84, 1.85, 1.86 and 1.86 Å; nearest metal Zn at 2.96 Å", "moved_from_there_Å": 0.35, "s_electrons_gained_in_r²SCAN": 0.09, "initial-state_shift_in_r²SCAN_eV": 0.48, "of_which_the_change_from_the_perfect_film_eV": 0.04, "shift_with_the_hole_eV": {"r²SCAN": -0.02, "LAK": -0.01, "HSE06": -0.02}}, {"line": "Ga 2p of atom 26", "is": "a metal with a share of the trapped electrons", "neighbours": "O at 1.85, 1.86 and 1.97 Å; nearest metal Ga at 2.67 Å", "from_the_defect_Å": 1.67, "in_the_perfect_film": "O at 1.83, 1.83, 1.88 and 1.89 Å; nearest metal Zn at 3.11 Å", "moved_from_there_Å": 0.33, "s_electrons_gained_in_r²SCAN": 0.06, "initial-state_shift_in_r²SCAN_eV": 0.25, "of_which_the_change_from_the_perfect_film_eV": 0.29, "shift_with_the_hole_eV": {"r²SCAN": -0.25, "LAK": -0.25, "HSE06": -0.27}}], "other_atoms_within_4_Å": {"columns": "the atom (and its neighbours), its distance from the defect in Å, its initial-state shift in r²SCAN, and the change in that from the perfect film, in eV", "rows": ["Zn 48 (3 O, was 4 O) 2.56 1.45 0.80", "O 97 (InGa2) 2.60 0.31 -0.01", "O 115 (Ga2Zn) 2.65 -0.20 0.09", "O 99 (InGa2) 2.69 0.47 -0.06", "O 73 (InGa2) 3.00 0.30 0.06", "O 137 (Ga2Zn) 3.13 1.07 0.36", "O 116 (GaZn2) 3.21 -0.15 -0.20", "Ga 28 (4 O) 3.25 0.33 0.04", "O 114 (InGaZn) 3.32 0.39 -0.38", "Zn 53 (3 O) 3.51 0.64 -0.15", "Zn 68 (4 O) 3.54 0.22 0.02", "In 19 (5 O) 3.74 0.22 -0.09", "Ga 39 (4 O) 3.85 0.07 0.18"]}, "initial-state_shifts_in_r²SCAN_of_the_cell's_95_O": {"mean_change_from_the_perfect_film_of_the_8_within_4_Å_eV": 0.04, "greatest_eV": {"here": 1.07, "at_the_same_sites_in_the_perfect_film": 0.77}, "number_over_+0.8_eV": {"here": 2, "at_the_same_sites_in_the_perfect_film": 0}}, "mean_seconds_for_one_hole_on_16_vCPUs,_with_the_last_two_starting_from_r²SCAN's_orbitals": {"the start in PBEsol": 277, "r²SCAN": 420, "LAK": 609, "HSE06": 2669}, "run_times": ["r²SCAN ground state, with core levels and field gradients, in VASP, 2 runs (167 to 168 atoms): 655 to 691 s each on 16 vCPUs (AMD EPYC, Intel Xeon).", "single points with a core hole in r²SCAN, then LAK, then HSE06, in VASP, 3 runs (167 atoms): 3,796 to 4,094 s each on 16 vCPUs (AMD EPYC).", "LAK ground state, with core levels and field gradients, in VASP (167 atoms): 1,213 s on 16 vCPUs (AMD EPYC).", "HSE06 ground state, with core levels and field gradients, in VASP (167 atoms): 2,982 s on 16 vCPUs (AMD EPYC)."]}